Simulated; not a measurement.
{"formula": "MnAl2Si", "space_group": "P6_3/mmc", "property": "plasma frequency and Fermi velocity", "method": {"name": "r²SCAN", "program": "The DFT code and BoltzTraP2 26.3.1", "known_error": "In our tests on 28 metals, its plasma frequencies missed the measured ones by 13% in the median and were mostly too high, most of all in the magnets Fe and FeSn, at 1.7 and 2.6 times the measured."}, "notes": ["BoltzTraP2 interpolated the bands from 430 irreducible k-points. The sums over the Fermi surface are at 300 K, without spin–orbit coupling, averaged over magnetic domains. The plasma frequency is Drude's, unscreened. All electrons are taken to have one mean free path λ, which isn't calculated. Correlations that make electrons heavier are left out.", "These are the figures of the magnetic order that is given, and can change much with that order.", "The remaining notes are on the crystal's structure and ground state.", "r²SCAN can give a metal moments that are too large, or that the real one lacks, and can choose the wrong order."], "caution": "The crystal's structure or ground state is in some doubt; see the notes after the results.", "values": {"plasma_frequency_eV": 3.08, "rms_fermi_velocity_1e5_m_per_s": 4.04, "resistivity_times_mean_free_path_1e-16_ohm_m2": 21.7, "lowest_plasma_frequency_eV": 1.91, "highest_plasma_frequency_eV": 3.52, "resistivity_times_mean_free_path_along_best_axis_1e-16_ohm_m2": 17.0, "resistivity_times_mean_free_path_along_worst_axis_1e-16_ohm_m2": 48.7}, "structure": {"cell": {"a": 3.983, "c": 7.944}, "sites": [["Mn", "2c", "1/3", "2/3", 0.25], ["Al", "4f", "1/3", "2/3", 0.5798], ["Si", "2b", 0, 0, 0.25]], "relaxed_in": "r²SCAN", "starting_structure": "a calculated one from the Alexandria database"}, "ground_state": {"method": "r²SCAN", "program": "dft", "energy_above_hull_meV_per_atom": 58, "magnetic_order": "antiferromagnetic"}, "notes_on_the_results": {"notes": ["The plasma frequency is 3.52 eV in the ab plane and 1.91 along c, with a root mean square of 3.08.", "The resistivity times λ is 17.0 × 10⁻¹⁶ Ω m² in the ab plane and 48.7 along c, with a harmonic mean of 21.7.", "The remaining notes are on the crystal's structure and ground state.", "In its magnetic order, a distortion strains the crystal by up to 0.6%, which is averaged out in the structure that is given."]}, "run_times": {"this_property": ["r²SCAN single point with band energies, 5 runs (16 atoms, 400 k-points, spin-polarised): from 14 s (bands at 69 k-points) to 50 s (bands at 320 k-points) on 16 vCPUs, summing to 2.5 min.", "BoltzTraP2, band interpolation and Boltzmann transport, 3 runs (16 atoms, 14 bands): from 5 s (69 irreducible k-points) to 7 s (168 irreducible k-points) on 4 vCPUs (AMD EPYC), summing to 18 s.", "Together these used 42 vCPU-minutes."]}}